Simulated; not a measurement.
{"formula": "BaPd3Rh4O12", "space_group": "Im-3", "property": "Bader charges", "method": {"name": "r²SCAN, with Bader's analysis of the density", "program": "our DFT code", "known_error": "In our tests on over 100 crystals, our DFT code's and VASP's mean charges of an element differed by 0.01 e in the median, and by about 0.3 e at most, in perchlorates, where our DFT code's match a calculation with all the electrons."}, "notes": ["A Bader charge is not an oxidation state: in a salt it's usually smaller, and in an alloy it also counts how the atoms share the space.", "Our own script averages the atoms' charges, and gives any maximum of the density on a bond between two like atoms of a non-metal or metalloid to those atoms.", "Electrons between the atoms, as in an electride, count as an atom's unless the density has a maximum there.", "The remaining notes are on the crystal's structure and ground state.", "Without a U, r²SCAN can turn an insulating oxide or halide with moments into a metal.", "r²SCAN can give a metal moments that are too large, or that the real one lacks, and can choose the wrong order."], "values": {"mean_charges_e": {"Ba": 1.57, "Pd": 1.16, "Rh": 1.53, "O": -0.93}, "mean_basin_volumes_Å3": {"Ba": 18.3, "Pd": 13.2, "Rh": 11.0, "O": 9.8}}, "structure": {"cell": {"a": 7.6}, "sites": [["Ba", "2a", 0, 0, 0], ["Pd", "6b", 0, 0.5, 0.5], ["Rh", "8c", 0.25, 0.25, 0.25], ["O", "24g", 0, 0.1812, 0.3115]], "relaxed_in": "r²SCAN", "starting_structure": "a calculated one from the Alexandria database"}, "ground_state": {"method": "r²SCAN", "program": "our DFT code", "energy_above_hull_meV_per_atom": 60, "magnetic_order": "ferromagnetic"}, "run_times": {"this_property": ["Our DFT code, r²SCAN single point with Bader charges (20 atoms, 8×8×8 k-mesh, spin-polarised): 32 s on 16 vCPUs (Intel Xeon)."]}}